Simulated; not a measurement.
{"formula": "Sr3In(BO3)3", "space_group": "R-3", "property": "band gap under pressure", "method": {"name": "r²SCAN, from cells of slightly less and more volume with the shape and atoms relaxed, at 0 K", "program": "dft", "known_error": "In our tests of r²SCAN on nine mostly stiff crystals without moments, the gap's dE/d ln V was on average 1.0 eV from the measured one and its dE/dP 7 meV per GPa, though a soft crystal's error per GPa can be many times that."}, "notes": ["The remaining notes are on the crystal's structure and ground state.", "The gap in r²SCAN is typically 20 to 30% too narrow, by our tests."], "values": {"gap_slope_with_pressure_meV_per_GPa": 72.9, "gap_slope_with_log_volume_eV": -6.41, "least_direct_gap_slope_with_log_volume_eV": -7.0, "hydrostatic_bulk_modulus_GPa": 87.8}, "structure": {"cell": {"a": 12.188, "c": 9.195}, "sites": [["Sr", "18f", 0.0398, 0.4696, 0.3071], ["In", "3a", 0, 0, 0], ["In", "3b", 0, 0, 0.5], ["B", "18f", 0.0566, 0.1944, 0.2348], ["O", "18f", 0.0055, 0.2634, 0.1825], ["O", "18f", 0.0327, 0.8768, 0.1457], ["O", "18f", 0.0518, 0.1711, 0.383]], "relaxed_in": "r²SCAN", "starting_structure": "a calculated one from the Materials Cloud three-dimensional crystals database, as copied in the data set Massive Atomic Diversity"}, "ground_state": {"method": "r²SCAN", "program": "dft", "energy_above_hull_meV_per_atom": 0, "band_gap_eV": 4.51, "magnetic_order": "none"}, "notes_on_the_results": {"notes": ["With 2% less and more volume (steps of 0.02 in ln V), and the shape and atoms relaxed, the pressure changes by +1.85 and −1.66 GPa, which is a bulk modulus of 87.8 GPa. Each 1% of volume changes a by 0.40% and c by 0.19%.", "The r²SCAN gap changes by +128 meV when squeezed and by −128 meV when stretched, so dE/d ln V is −6.41 eV and dE/dP is 72.9 meV per GPa.", "The least direct gap changes by +141 meV when squeezed and by −139 meV when stretched, so its dE/d ln V is −7.00 eV and its dE/dP is 79.7 meV per GPa."]}, "run_times": {"this_property": ["r²SCAN relaxation in a fixed cell, 5 runs (32 atoms, 100 k-points): from 13 s (4 steps) to 25 s (6 steps) on 16 vCPUs (AMD EPYC), summing to 89 s.", "r²SCAN single point with band energies, 3 runs (32 atoms, 3×3×3 k-mesh): from 7 s (bands at 16 k-points) to 17 s (bands at 30 k-points) on 16 vCPUs, summing to 33 s.", "Together these used 33 vCPU-minutes."]}}